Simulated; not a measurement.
{"formula": "Pd2AsO4", "space_group": "P-1", "property": "band gap", "method": {"name": "HSE06, without phonons or spin–orbit coupling", "program": "dft", "known_error": "In our tests HSE06 left no gap in two magnets that are measured to have one of about 1 eV or more."}, "notes": ["The calculation keeps the crystal's symmetry, so it could miss a gap that needs orbitals or charges to order, or atoms to pair.", "Spin–orbit coupling, which is left out, can open a gap in a partly filled 4d or 5d shell.", "The remaining notes are on the crystal's structure and ground state.", "Without a U, r²SCAN can turn an insulating oxide or halide with moments into a metal.", "r²SCAN can give a metal moments that are too large, or that the real one lacks, and can choose the wrong order."], "caution": "The crystal's structure or ground state is in some doubt; see the notes after the results.", "structure": {"cell": {"a": 5.491, "b": 6.173, "c": 6.673, "alpha": 115.12, "beta": 98.34, "gamma": 108.93}, "sites": [["Pd", "1a", 0, 0, 0], ["Pd", "1b", 0, 0, 0.5], ["Pd", "1c", 0, 0.5, 0], ["Pd", "1e", 0.5, 0.5, 0], ["As", "2i", 0.3388, 0.6803, 0.6888], ["O", "2i", 0.0377, 0.6383, 0.7728], ["O", "2i", 0.1223, 0.8869, 0.2245], ["O", "2i", 0.3273, 0.3627, 0.6542], ["O", "2i", 0.4016, 0.1729, 0.02]], "relaxed_in": "r²SCAN", "starting_structure": "a guess, made by putting other elements into another crystal's structure, and relaxing or resizing it with learned potentials"}, "values": {"band_gap_eV": 0.0, "sizes_of_the_largest_moments_within_atomic_spheres_μB": {"Pd": 0.56}}, "ground_state": {"method": "r²SCAN", "program": "dft", "energy_above_hull_meV_per_atom": 135, "band_gap_eV": 0.0, "magnetic_order": "ferromagnetic", "kind_of_order_is_decided_in_this_method": false}, "notes_on_the_results": {"notes": ["The valence and conduction bands overlap, by at least 0.50 eV.", "Neither spin has a gap at the Fermi level in HSE06.", "The remaining notes are on the crystal's structure and ground state.", "The magnetic order is undecided, since the lowest states are too close to rank with confidence."]}, "run_times": {"this_property": ["HSE06 single point with band energies, 2 runs (14 atoms, 80 k-points, bands at 13 k-points, spin-polarised): 91 to 93 s each on 16 vCPUs (AMD EPYC).", "PBEsol+U single point, 6 runs (14 atoms, 3×3×3 k-mesh, spin-polarised): 12 to 13 s each on 4 vCPUs (AMD EPYC), summing to 75 s.", "PBEsol+U search for the lowest filling of the orbitals (14 atoms, 3×3×3 k-mesh, spin-polarised, light settings): 11 s on 4 vCPUs (AMD EPYC).", "Together these used 55 vCPU-minutes."]}}